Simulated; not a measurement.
{"formula": "Ba8SrMg2", "space_group": "C2/m", "property": "surface energy and work function", "of": {"face": "(5 1 -1)", "termination": "Ba, with Ba2Mg at 0.24 Å beneath it as cut"}, "method": {"name": "r²SCAN on a slab", "program": "dft", "known_error": "In our r²SCAN tests on four faces of Fe and Ni, work functions were 0.25 to 1.0 eV too low, and Fe's mean surface energy matched measurement; other magnets' are untested."}, "notes": ["The slab was started in the crystal's magnetic order, and no other was tried at the face.", "The surface stress is rough: in our test on one face of a metal, it went from 0.8 to 1.9 N/m with the mesh and the thickness.", "The slab is bare and stoichiometric. A learned potential (PET-OMat) chose its cut and starting positions, from which r²SCAN relaxed it, with its middle held. A reconstruction may have been missed, and no other thickness was tried."], "caution": "Some of these results are doubtful; see the notes after them.", "structure": {"cell": {"a": 20.601, "b": 6.448, "c": 10.098, "beta": 113.35}, "sites": [["Ba", "4i", 0.1205, 0, 0.4818], ["Ba", "4i", 0.1904, 0, 0.9505], ["Ba", "4i", 0.34, 0, 0.758], ["Ba", "4i", 0.4451, 0, 0.2686], ["Sr", "2a", 0, 0, 0], ["Mg", "4i", 0.2799, 0, 0.3446]], "relaxed_in": "r²SCAN", "starting_structure": "a calculated one from the Alexandria database", "slab": {"atoms": 33, "thickness_A": 10.4, "surface_cell": {"a": 11.98, "b": 14.8, "gamma": 90.5}}}, "values": {"surface_energy_J_per_m2": 0.32, "work_function_eV": 2.52, "tensile_surface_stress_averaged_over_directions_N_per_m": 0.1, "outer_atoms_move_out_from_slab_middle_A": {"Ba": -0.31}}, "ground_state": {"method": "r²SCAN", "program": "dft", "energy_above_hull_meV_per_atom": 48, "magnetic_order": "ferromagnetic", "kind_of_order_is_decided_in_this_method": false}, "notes_on_the_results": {"notes": ["The atoms of so soft a crystal can stay where the learned potential left them, with forces under the limit, so the outer atoms' moves are unsure.", "The cut breaks 9.6 Ba–Ba (3.93 to 4.68 Å), 4.5 Ba–Mg (3.77 to 4.04 Å) and 3.4 Ba–Sr (4.15 to 4.63 Å) bonds per nm², for the two new faces together.", "The remaining notes are on the crystal's structure and ground state.", "The magnetic order is undecided, since the lowest states are too close to rank with confidence. DFT often gives a metal weak moments that the real one lacks, so this one's may not be real."]}, "run_times": {"this_property": ["The learned potential PET-OMat, first guess at the structure, which DFT may not use (11 atoms): 9 s on 4 vCPUs (AMD EPYC).", "The learned potential PET-OMat, screening and relaxations of candidate slabs, 3 runs (at most 96 atoms): from 30 s (1 face) to 4.6 min (19 faces) on 16 vCPUs (AMD EPYC), summing to 5.9 min.", "r²SCAN relaxation in a fixed cell, 3 runs (spin-polarised, cell with vacuum): from 3.9 min (44 atoms, 8 k-points, 5 steps) to 32 min (44 atoms, 12 k-points, 7 steps) on 16 vCPUs, summing to 52 min.", "r²SCAN single point, 6 runs (spin-polarised): from 5.3 min (11 atoms, 360 k-points) to 44 min (44 atoms, 18 k-points, cell with vacuum) on 16 vCPUs, summing to 98 min.", "Together these used 42 vCPU-hours.", "These runs were for 3 cuts of its faces together."]}}